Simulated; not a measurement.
{"formula": "MnNi3", "space_group": "I4/mmm", "property": "relaxed structure and formation energy", "method": {"name": "r²SCAN", "program": "dft", "known_error": "On magnetic metals in our tests, it missed measured formation enthalpies by 0.08 eV per atom and volumes by 2% on average. Its competing phases and elements may have used any of our builds. Put on one zero, their energies agreed within 0.13 meV per atom in nine of ten, but about one magnetic run in fifty ended in another state."}, "notes": ["A learned potential took the relaxation's first steps, and DFT finished it. No distortion of lower symmetry was looked for, except any that an order of spins or orbitals brings, so the crystal may be unstable against one.", "The hull is built from a list of measured and predicted phases of these elements, in the same method. Most of those were relaxed by a learned potential and then loosely by DFT, which in a few left the potential's cell as it was.", "In our tests the cohesive energies of 22 transition metals missed by 0.4 eV per atom on average, and a compound carries its elements' errors in proportion.", "The states at the Fermi level are averaged over about 0.1 eV.", "A label such as Ni1 counts that element's sites, in the structure's order.", "The formation energy is relative to antiferromagnetic δ-Mn (lower in r²SCAN than its usual form) and ferromagnetic fcc Ni.", "r²SCAN can give a metal moments that are too large, or that the real one lacks, and can choose the wrong order."], "caution": "Some of these results are doubtful; see the notes after them.", "values": {"formation_energy_eV_per_atom": -0.132, "energy_above_hull_meV_per_atom": 71, "cohesive_energy_eV_per_atom": 4.43, "band_gap_eV": 0.0, "states_at_fermi_level_per_eV_per_atom": 0.91, "unenhanced_sommerfeld_coefficient_mJ_per_K2_per_mol_of_atoms": 2.15, "density_g_per_cm3": 8.54, "volume_Å3_per_atom": 11.23, "magnetic_order": "ferromagnetic", "kind_of_order_is_decided_in_this_method": false, "net_moment_μB_per_formula_unit": 5.62, "dimensions_of_bonding": 3, "is_polar": false, "nearest_neighbours_Å": {"Mn–Ni": 2.51, "Ni–Ni": 2.51}, "neighbours": {"Mn": "12 Ni (8 at 2.51 and 4 at 2.52 Å) [cuboctahedron]", "Ni1": "8 Ni at 2.51 Å and 4 Mn at 2.52 Å [cuboctahedron]", "Ni2": "4 Mn at 2.51 Å and 8 Ni (4 at 2.51 and 4 at 2.52 Å) [cuboctahedron]"}, "shortest_distances_of_other_pairs_Å": {"Mn–Mn": 3.57}, "lowest_mixture_of_other_formulas": [{"formula": "MnNi5", "space_group": "Cmmm", "share_of_atoms": 0.75, "formation_energy_eV_per_atom": -0.129, "structure_is_from": "Alexandria"}, {"formula": "MnNi", "space_group": "Pm-3m", "share_of_atoms": 0.25, "formation_energy_eV_per_atom": -0.292, "structure_is_from": "the Materials Project"}], "energy_above_that_mixture_meV_per_atom": 37}, "measured": ["Measured on Ni3Mn (ordered fcc, Pm-3m): band gap 0 eV (metallic, no gap).", "Measured on MnNi3 (Cu3Au type (L1_2), Pm-3m): saturation moment per atom 1.02 μB.", "Measured on Ni0.75Mn0.25 (Pm-3m): saturation moment per atom 1.02 μB (atomically ordered).", "Measured on Ni3Mn (Cu3Au type, Pm-3m): saturation moment per atom 1.1 μB (0 K, ordered state).", "Measured on MnNi3 (Pm-3m): volume 11.60 Å³/atom (diffraction)."], "structure": {"cell": {"a": 3.57, "c": 7.048}, "sites": [["Mn", "2a", 0, 0, 0], ["Ni", "2b", 0, 0, 0.5], ["Ni", "4d", 0, 0.5, 0.25]], "relaxed_in": "r²SCAN", "before_relaxation": {"source": "a calculated one from the Alexandria database", "space_group": "I4/mmm", "cell": {"a": 3.572, "c": 7.124}, "sites": [["Mn", "2a", 0, 0, 0], ["Ni", "2b", 0, 0, 0.5], ["Ni", "4d", 0, 0.5, 0.25]]}}, "notes_on_the_results": {"notes": ["The crystal lies 71 meV per atom above another structure of this formula, a measured one (COD 1523338) in space group Pm-3m. That structure has a formation energy of −0.203 eV per atom and 11.2 Å³ per atom, and is listed with 4 atoms in its primitive cell. On its own mesh of k-points, that structure's gap is zero in r²SCAN.", "The magnetic order is undecided, since the lowest states are too close to rank with confidence."]}, "run_times": {"relaxation_and_ground_state": ["The learned potential PET-OMat, first guess at the structure, which DFT may not use (4 atoms): 13 s on 4 vCPUs (AMD EPYC).", "r²SCAN single point, 9 runs (spin-polarised): from 6 s (4 atoms, 200 k-points) to 33 s (16 atoms, 256 k-points, light settings) on 4 vCPUs (Intel Xeon), summing to 2.9 min.", "r²SCAN single point, 4 runs (spin-polarised): from 16 s (16 atoms, 256 k-points, light settings) to 42 s (16 atoms, 1,200 k-points) on 16 vCPUs (Intel Xeon), summing to 1.7 min.", "r²SCAN relaxation (4 atoms, 864 k-points, spin-polarised, 6 steps): 13 s on 4 vCPUs (Intel Xeon).", "r²SCAN relaxation, 3 runs (spin-polarised): from 11 s (8 atoms, 432 k-points, 5 steps) to 45 s (16 atoms, 256 k-points, 7 steps) on 16 vCPUs (Intel Xeon), summing to 69 s.", "r²SCAN single point with band energies (4 atoms, 4,800 k-points, bands at 392 k-points, spin-polarised): 21 s on 16 vCPUs (Intel Xeon).", "Together these used 64 vCPU-minutes."]}}